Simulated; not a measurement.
{"formula": "HfRhCu", "space_group": "Cmcm", "property": "orbital make-up of the electronic states", "method": {"name": "r²SCAN, with Löwdin's projections of the states", "program": "our DFT code", "known_error": "In our tests on 61 crystals, our DFT code and VASP agreed within 0.05 eV on a centre and 1 point on a share nine times in ten, but another choice of orbitals often changes a share by 10 to 60% of itself, and typically moves a centre by 0.1 eV, or by 0.3 for an early metal's d and 0.7 for a metal's p."}, "notes": ["Our DFT code projects the states on free atoms' orbitals, made orthogonal by Löwdin's method, and our own script averages over energy, so counts and shares are approximate.", "A shell's centre is the mean energy of the middle 80% of its filled states, over all its element's atoms, and its marks are the means around their 10% and 90% points. Its count includes its share of the bonds, so a formally empty shell has one too.", "Energies are from the Fermi level, and states are counted down to −12 eV, or −17 for Hf 5d. A shell may have gaps between its marks, so its centre is a mean and needn't be a level. Weight in a distant band can pull a mark far out, and the centre too.", "Densities of states are of both spins, and are converged to about 5%, except beside narrow peaks and in dips. Those at the Fermi level are averaged over about 0.1 eV, so beside a steep edge they take in its tail.", "The rest of the states lies in shells that aren't named, such as most elements' outer s, or in no orbital, as between the atoms. Most metals' empty p shells aren't projected on, so their neighbours' counts and shares take in part of that weight.", "These states are calculated without spin–orbit coupling, which would split Hf 5d."], "structure": {"cell": {"a": 4.201, "b": 8.947, "c": 5.045}, "sites": [["Hf", "4c", 0, 0.2909, 0.25], ["Rh", "4c", 0, 0.6013, 0.25], ["Cu", "4a", 0, 0, 0]], "relaxed_in": "r²SCAN", "starting_structure": "a calculated one from the Alexandria database"}, "values": {"filled_shells": {"Hf 5d": {"electrons_per_atom": 2.9, "centre_eV": -2.73, "lower_mark_eV": -5.0, "upper_mark_eV": -0.4}, "Rh 4d": {"electrons_per_atom": 8.4, "centre_eV": -3.02, "lower_mark_eV": -4.7, "upper_mark_eV": -1.5}, "Cu 3d": {"electrons_per_atom": 9.7, "centre_eV": -3.07, "lower_mark_eV": -4.4, "upper_mark_eV": -1.9}}, "states_at_the_fermi_level_per_eV_per_atom": 0.62, "mean_states_per_eV_per_atom_in_ranges_from_the_fermi_level": {"−1.5 to 0 eV": 0.52, "−0.3 to 0 eV": 0.46, "0 to 0.3 eV": 0.67, "0 to 1.5 eV": 0.5}, "shares_at_the_fermi_level_percent": {"Hf 5d": 52, "Rh 4d": 13, "Cu 3d": 10, "the rest": 26}, "states_at_the_fermi_level_per_eV_per_atom_of_its_element": {"Hf 5d": 0.95, "Rh 4d": 0.24, "Cu 3d": 0.18}}, "ground_state": {"method": "r²SCAN", "program": "our DFT code", "energy_above_hull_meV_per_atom": 34, "magnetic_order": "none"}, "notes_on_the_results": {"notes": ["Within 1.5 eV of the Fermi level the density of states, per eV and atom and averaged over about 0.1 eV, is highest (1.04) at the lower end of that range. Within 1.5 eV of the Fermi level it is lowest (0.38) at +0.50 eV."]}, "run_times": {"this_property": ["Our DFT code, r²SCAN single point with density of states (6 atoms, 567 k-points, 3,757-point k-mesh for the density of states): 16 s on 16 vCPUs (AMD EPYC)."]}}